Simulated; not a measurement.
{"formula": "K2LiAlP2", "space_group": "Ibam", "property": "point defect", "of": {"defect": "Al vacancy"}, "method": {"name": "r²SCAN supercell at one k-point, searched from several starting structures in PBEsol, corrected for its size, and set against HSE06's band edges", "program": "VASP 6.6.1, with our DFT code for the band edges and the permittivity, and pydefect 0.10.1 for the correction", "known_error": "This sort of defect wasn't checked systematically, but donors' levels deeper than 0.1 eV were 0.4 eV from measured ones on average, and anion vacancies' 0.6 eV, and localised holes were up to 0.8 eV too deep; formation energies were 0.5 eV off for Schottky and Frenkel pairs, nearly all in halides, and a like calculation of neutral oxygen vacancies was 0.8 eV off."}, "notes": ["Charges from +3 to −3 were calculated, in a supercell of 60 atoms whose images lie 12.1 Å apart. There, at one mean-value k-point, away from Γ, VASP relaxed 42 defect structures with PBEsol, and then, with r²SCAN, the best at each charge that the defect held. A relaxation stops, often at its first step in the second functional, once it is predicted to gain under 4 meV more in the first or 8 meV in the second, and that gain is counted. One that runs out of steps may have up to 50 meV left. The size correction (after Kumagai and Oba) uses a static permittivity of 8.3 to 11.1 by axis.", "At a charge of −1 or above, the vacancy's holes can bond the anions around it in many ways. So further starting structures brought those anions together, or moved one towards the empty site. The most promising new structures, if any, were also relaxed in r²SCAN, and count where it finds them clearly lower. A still lower one isn't ruled out.", "The remaining notes are on the crystal's structure and ground state.", "The gap in r²SCAN is typically 20 to 30% too narrow, by our tests."], "caution": "Some of these results are doubtful; see the notes after them.", "structure": {"cell": {"a": 6.145, "b": 14.741, "c": 6.092}, "sites": [["K", "8j", 0.2265, 0.1741, 0], ["Li", "4a", 0, 0, 0.25], ["Al", "4b", 0.5, 0, 0.25], ["P", "8j", 0.2207, 0.4114, 0]], "relaxed_in": "r²SCAN", "starting_structure": "a calculated one from the Materials Project"}, "values": {"host_band_gap_eV": 2.64, "stable_charges": [2, -2, -3], "further_charges_may_be_stable": true, "transition_levels": [{"charges": "+2/-2", "above_valence_band_eV": null, "below_conduction_band_eV": null}, {"charges": "-2/-3", "above_valence_band_eV": 1.7, "below_conduction_band_eV": 0.94, "kind": "hole localised at the defect"}], "formation_energy_with_fermi_level_at_valence_band_top_eV": {"+2": 1.33, "+1": 2.22, "-1": 4.1, "-2": 4.83, "-3": 6.53}, "formation_energy_with_fermi_level_in_mid_gap_eV": 2.18, "growth_for_these_energies": {"favours_the_defect": "most", "chemical_potentials_from_elements_at_0_K_eV": {"Al": -1.7}, "in_equilibrium_with": ["solid Li₃P from the Materials Project", "solid K₅P₄ (structure by analogy)", "solid KP from the Materials Project"]}, "opposite_growth": {"chemical_potentials_from_elements_at_0_K_eV": {"Al": 0.0}, "in_equilibrium_with": ["elemental Al"], "adds_to_formation_energy_eV": 1.7}, "unpaired_electrons": {"+2": 1, "-2": 1, "-3": 0}}, "ground_state": {"method": "r²SCAN", "program": "our DFT code", "energy_above_hull_meV_per_atom": 0, "magnetic_order": "none"}, "notes_on_the_results": {"notes": ["Aligned by the mean electrostatic potential, HSE06's valence-band top lies 0.31 eV below r²SCAN's, and its conduction-band bottom 0.05 eV above r²SCAN's, whose gap is 2.28 eV with the supercell's settings. Unless it is said below, a deep level stays put while those edges move, so its depth changes by that edge's shift.", "The level (+2/−2) isn't settled, since if the localised hole comes out too deep, it comes out too near the valence band. The crossing (+2/−3) doesn't depend on that, and lies 1.04 eV above the valence-band top. At the level (−2/−3) the hole is localised on a pair of P that were 4.12 Å apart. Its energy is taken from the orbital that it empties, in the distorted cell with that orbital filled, since r²SCAN would spread it out, and moves with the valence-band top from r²SCAN to HSE06. In our tests holes that spread this far over their neighbours came out 0.2 to 0.3 eV too deep in a cell of the usual size. It isn't clear whether one of its orbitals shifts with a band edge from r²SCAN to HSE06, which leaves its level (+3/+2) unsettled.", "At a charge of −3, its 4 nearest P (at first 2.42 Å away) move about 0.3 Å outwards. At a charge of +2, with one unpaired electron and 45% of the atoms' spin on one Al and three P, one P atom nearby moves 2.4 Å, into the empty site, and then has 3 P at 2.27 Å. At a charge of +3, one P atom nearby moves 2.4 Å, into the empty site, and then has 3 P at 2.25 Å. At a charge of −2 the defect has the localised hole. It is shared by two P, which close from 4.12 to 3.96 Å and hold 40% and 16% of its orbital.", "At a charge of +1 it or the atoms near it can rearrange, but the best such structure that was found misses being stable by 0.02 eV where it comes nearest: one P atom nearby moves 1.9 Å, into the empty site, and then has 2 P at 2.28 Å and 1 Al at 2.57 Å.", "The following capture's numbers are only for information, and aren't settled, since the carrier is loosely trapped, and in GaN such a one's emission came out 0.8 eV too low. At a charge of −2 the defect can capture an electron from the conduction-band bottom, which frees 0.94 eV. The atoms then move, by 1.4 amu^½ Å in mass-weighted distance, and give 0.26 eV to phonons, so the emission peaks at 0.68 eV. Of that relaxation, 0.10 eV is the correction for the cell's size, mostly for the ions' polarisation beyond it. The motion and its forces are only those within the cell. By the forces that set off that motion, the phonons' mean energy is 34 meV, and so the Huang–Rhys factor is 7.4. That makes the band 0.22 eV wide at half its height in the cold, and 0.29 eV at 300 K. The two states' parabolas cross 0.46 eV up, which is the classical barrier to capture without light. Any error in HSE06's gap passes into these energies.", "The energy at a charge of +3 turns on whether one of its orbitals shifts with a band edge from r²SCAN to HSE06, so neither that nor its levels are settled. With the Fermi level at the conduction-band bottom, Li on Al's site and a distant vacancy of Li together cost 1.5 eV less, so there this vacancy may turn into such a pair. Whether a charge more positive than +2 is stable isn't known, since that turns on an energy that this method can't give.", "These numbers aren't settled, and are only for information. With the Fermi level at the valence-band top, the formation energy came out at 0.97 eV at a charge of +3 and 3.25 eV at 0. Counted from the valence-band top, the runs put the level (+3/+2) at 0.36 eV and the level (+2/−2) at 0.87 eV.", "With the Fermi level less than 0.47 eV below the conduction-band bottom its energy is below zero, so it would form until it had pushed the Fermi level back.", "The size correction reaches 2.2 eV, so the energy at a charge of −3 is less sure. At a charge of +2 and +3 it has in effect become P on Al's site beside a vacancy of P. No barrier to that change was calculated, so a plain vacancy may persist, with other levels. Only the nearest neighbours are listed, so longer bonds may be left out. HSE06 often makes so wide a gap too narrow, by a few tenths of an eV or, in the widest, by over 2 eV, so levels may lie further from one edge or both than is given, and one just inside the true gap may be missed. The edges' error also passes into the formation energies of charged states, and of those with a shallow or localised carrier."]}, "run_times": {"this_property": ["Our DFT code, r²SCAN single point (12 atoms, 32 k-points): 4 s on 4 vCPUs (AMD EPYC).", "Our DFT code, HSE06 single point with band energies (12 atoms, 32 k-points, bands at 8 k-points): 2.7 min on 16 vCPUs (Intel Xeon).", "Our DFT code, r²SCAN single point with band energies (12 atoms, 64 k-points, bands at 4 k-points): 10 s on 4 vCPUs (Intel Xeon).", "Our DFT code, r²SCAN DFPT Γ-point phonons, permittivity and Born charges with their ground state (12 atoms, 64 k-points, further k-points of its own for the field's response): 33 s on 4 vCPUs (AMD EPYC).", "pydefect, finite-size charge corrections, 49 runs: 2 to 4 s each on 4 vCPUs, summing to 1.9 min.", "Its runs, timed or not, include those on the perfect crystal, and any on an element, but not those behind its hull of competing phases."]}}